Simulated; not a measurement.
{"material": "amorphous Zn₇₄Sn₁₉Ge₇ oxide", "family": "amorphous oxide semiconductors", "design": {"base": "Zn", "second": "Ge", "second_percent": 7, "third": "Sn", "third_percent": 19, "fourth": null, "fourth_percent": 0}, "nominal_atomic_percent": {"Ge": 3.1, "O": 55.75, "Sn": 8.41, "Zn": 32.74}, "method": "The learned potential PET-MAD-S 1.6 cooled 6 melts of about 99 atoms (starting temperature 2900 to 3600 K) at 63 to 79 K/ps, with its pressure corrected to DFT's, to 45% of their starting temperature, and then to 300 K in a few ps. r²SCAN+rVV10 then relaxed each glass's atoms and volume at 0 K. Springs kept the hot anions from pairing. So fast a quench leaves more disorder than a real glass has, and the composition may really crystallise or unmix. VASP then calculated the cells in r²SCAN+rVV10 at one k-point, without spin. A cell counts as relaxed if no force is over 0.15 eV/Å. A learned potential proposes how the ions follow a strain or a field, and directions in which it slides are pinned. That can leave one cell's modulus a fifth too high. The moduli are Voigt's averages, an upper bound. Neighbours are counted within 1.32 times the cation's usual distance to its three nearest anions, and their means are over the cations. The mean bond length averages each kind of bond's median. The formation energy is from the elements' crystals and molecules, whose runs had their own cutoff and k-meshes, with no correction. The electrons' responses are plain r²SCAN's. ε∞ is from our DFT code, by perturbation theory on a 3×3×3 mesh, with the cells as VASP had relaxed them. The ions' part of κ is VASP's, with Born charges from a finite field at one k-point. The spectrum is VASP's, of independent electrons on a 3×3×3 mesh, with the empty bands raised by HSE06's shift. Tauc's line is fitted where α is 30,000 to 200,000 per cm, and no gap is given where it ends well below the cells' lowest transitions. The index is at 633 nm, from our DFT code's ε∞, with that spectrum's dispersion.", "check_against_measurements": {"summary": "Against measurements on dense films and bulk glasses of oxides and oxynitrides, this method's mean error, and its root-mean-square error in a change, were: density 1% low and 5% (45 cases); Young's modulus 18% low and 21% (29 cases); index 1% high and 3% (34 cases); dielectric constant κ 3% low and 37% (76 cases); Tauc gap 13% low and 23% (31 cases, and 1 with no value). Over amorphous materials of all sorts, they were 1% high and 2% for 50 bond lengths, and 1% high and 13% for 53 coordination numbers. No formation energy or thermal conductivity was compared. Those cases had ε∞ from VASP's finite field at one k-point, so the index and κ with our DFT code's ε∞ haven't been compared with measurements.", "properties": {"density": {"bar": "met", "least_change_taken_as_resolved": "12%"}, "Young's modulus": {"bar": "missed, with an error in a change of 21% (23% among films), against a bar of 11% and 64% for predicting no change", "least_change_taken_as_resolved": "26%"}, "refractive index": {"bar": "missed, with an error in a change of 4.1% among films, against a bar of 3.5% and 19% for predicting no change", "least_change_taken_as_resolved": "7%"}, "dielectric constant κ": {"bar": "missed, with an error in a change of 37% (45% among films), against a bar of 15% and 90% for predicting no change", "least_change_taken_as_resolved": "57%"}, "mean bond length": {"bar": "missed, with an error in a change of 2.7% among films, against a bar of 2% and 22% for predicting no change", "least_change_taken_as_resolved": "4%"}, "mean coordination number": {"bar": "missed, with an error in a change of 13% (15% among films), against a bar of 10% and 69% for predicting no change", "least_change_taken_as_resolved": "17%"}}}, "density_g_per_cm3": {"mean": 5.716, "standard_error": 0.036, "cells": 6}, "youngs_modulus_gpa": {"mean": 93.937, "standard_error": 3.381, "cells": 6}, "refractive_index": {"mean": 2.089, "standard_error": 0.011, "cells": 4}, "static_dielectric_constant": {"mean": 12.99, "standard_error": 0.423, "cells": 4}, "mean_coordination": {"mean": 4.55, "standard_error": 0.03, "cells": 6}, "mean_bond_length_angstrom": {"mean": 1.993, "standard_error": 0.005, "cells": 6}, "formation_energy_ev_per_atom": {"mean": -1.619, "standard_error": 0.006, "cells": 6}, "reuss_lower_bound_on_youngs_modulus_gpa": 76.485, "neighbours": {"Ge": {"O": {"number": 4.278, "median_distance_angstrom": 1.772}}, "O": {"Ge": {"number": 0.233, "median_distance_angstrom": 1.772}, "Sn": {"number": 0.861, "median_distance_angstrom": 2.06}, "Zn": {"number": 2.518, "median_distance_angstrom": 1.99}}, "Sn": {"O": {"number": 5.68, "median_distance_angstrom": 2.06}}, "Zn": {"O": {"number": 4.284, "median_distance_angstrom": 1.99}}}, "notes_on_the_results": {"remarks": ["HSE06's highest filled and lowest empty levels at Γ, which may be a defect's, lie 2.26, 2.17, 2.58, 2.43 eV apart in the cells. It puts the six levels on each side of the gap 1.25 eV further apart, on average, than r²SCAN does.", "No Tauc gap is given, since the fitted line ends below the cells' lowest transitions.", "The cells' own indices are 2.071, 2.116, 2.069, 2.098, and those cells' mean density is 5.688 g/cm³."]}, "run_times": ["r²SCAN response to a field in our DFT code, 4 runs (97 to 102 atoms): 28 to 31 s each on one H100."]}